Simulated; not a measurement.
{"molecule": "TeMe(CF3)", "what": "The cross section and rate for the ionisation of methyl(trifluoromethyl)tellurium by electrons, with its polarisability, in the gas", "formula": "C2H3F3Te", "ligands": {"Me": "methyl", "CF3": "trifluoromethyl"}, "about": "Each species is calculated as one molecule in vacuum, in its lowest form found. Molecules are chosen to fill series, and some have never been made.", "series": ["The ions of MMe(CF3), in the gas", "The ions of Te(CF3)X, in the gas", "The ions of TeMeX, in the gas", "The ions of TeMe₂₋ₙ(CF3)ₙ, in the gas"], "method": {"structure": "The lowest form found of the neutral, a singlet, from starts that the learned potential OrbMol-v2 proposed. It was relaxed in ωB97X-D3(BJ), in PySCF.", "cross_section": "The binary-encounter-Bethe (BEB) model of Kim and Rudd (Phys. Rev. A 50, 3954), a formula with no fitted constant, on the binding and kinetic energies of Hartree–Fock orbitals from PySCF 2.15.1. Those are in def2-TZVP. The level with the largest share (93%) of the orbital that ωB97X-D3(BJ)'s ion lacks is moved to ωB97M-V's vertical ionisation energy, as is any that lies above that, and the others keep Hartree–Fock's energies, which are often too deep. The rates depend strongly on those levels, so they're rougher than the peak. It's the total over all the ions that a collision gives, but leaves out excitation followed by autoionisation. Orbitals of like energies are listed together. Atoms beyond Ne have that basis uncontracted, and SBKJC core potentials, after Huo and Kim (Chem. Phys. Lett. 319, 576). Ionisation from those cores is left out.", "on_G₀W₀'s_levels": "The same sum, on ωB97X-D3(BJ)'s orbitals in that basis, with their binding energies from PySCF's G₀W₀ (density-fitted, by analytic continuation), and with no level moved. Each estimates a band of the photoelectron spectrum, without spin–orbit coupling, though beyond about 20 eV a real band often breaks up into satellites. Levels that DFT puts deeper than 40 eV only keep DFT's energies, and are marked so. A level's make-up is Löwdin's, in the free atoms' orbitals.", "dipole_and_polarisability": "ωB97M-V without its VV10 term, in PySCF, with all electrons in x2c-TZVPPall and diffuse functions. The polarisability is the electronic part alone, from the dipole in small static fields."}, "checks_against_measurements": ["On 13 measured peak cross sections of main-group molecules (etchants, CO2 and halides of Si, Ga, Ge and Sn), BEB on Hartree–Fock's levels is off by a mean of 1.54 Å² (20.6%), and it misses the limits that were set beforehand (20% in values, 50% in their differences, and 85% of those with the right sign). Its mean signed error is -9.8%, and its largest is 3.71 Å². Its differences between related molecules are 38% off, and 10 of the 11 that are clearly not zero have the right sign. On those 13, BEB on G₀W₀'s levels is off by 22.7%, and misses the limits too. On 7 more (alcohols, oxides of nitrogen and C2H2), which are too few to judge, the two are off by 12.5% and 20.6%, or 16.1% and 19.5% with a rough value for SiMe4.", "The rates, and the cross sections away from the peak, aren't checked.", "On 240 measured photoelectron bands up to 20 eV, of 50 small closed-shell molecules with no metal (matched in order), G₀W₀ is off by a mean of 0.24 eV (1.6%) and at most 1.0 eV, which passes the limit of 3% that was set beforehand. On 58 measured first bands of closed shells, many with heavy atoms, G₀W₀ is off by a mean of 0.15 eV (1.3%) and at most 0.5 eV, which passes the limit of 3% that was set beforehand. Radicals' aren't checked.", "On 16 measured polarisabilities (of hydrides, halides, three metallocenes and OsO4), ωB97M-V is off by a mean of 0.31 Å³ (3.6%), which passes the limit of 6% that was set beforehand, as do its trends. It had no case like this one, so this counts as unchecked."], "vertical_ionisation_energy_eV": {"ωB97M-V": 8.76, "PBE0-D3(BJ)": 8.68, "r²SCAN-D4": 8.61, "B2GP-PLYP-D3(BJ)": 8.73, "CCSD(T)": 8.8}, "Hartree–Fock_orbitals_[binding_eV,kinetic_eV,electrons]": [[8.8, 14.0, 2, "moved to the ionisation energy"], [11.7, 23.9, 2], [13.0, 43.7, 2], [16.3, 27.4, 4], [17.6, 94.4, 2], [18.1, 90.4, 4], [19.3, 84.7, 4], [19.9, 46.2, 2], [22.2, 75.6, 4], [23.1, 45.5, 2], [26.2, 65.8, 2], [27.3, 37.6, 2], [44.4, 105.3, 4], [46.9, 91.6, 2], [306.5, 435.9, 2], [313.1, 436.6, 2], [716.6, 1013.4, 6]], "BEB_cross_section_Å²": {"10 eV": 0.354, "12 eV": 0.934, "15 eV": 2.03, "20 eV": 3.88, "30 eV": 7.25, "50 eV": 10.3, "70 eV": 11.2, "100 eV": 11.2, "200 eV": 9.3, "500 eV": 5.72, "1000 eV": 3.55}, "its_peak": {"eV": 82, "Å²": 11.3}, "BEB_rate_coefficient_for_Maxwellian_electrons_m³_per_s": {"kT = 2 eV": {"value": 4.6e-16, "with_the_methods'_highest_and_lowest_ionisation_energies": [4.5e-16, 5e-16]}, "kT = 3 eV": {"value": 2.9e-15, "with_the_methods'_highest_and_lowest_ionisation_energies": [2.9e-15, 3.1e-15]}, "kT = 5 eV": {"value": 1.6e-14, "with_the_methods'_highest_and_lowest_ionisation_energies": [1.6e-14, 1.7e-14]}, "kT = 10 eV": {"value": 7.6e-14, "with_the_methods'_highest_and_lowest_ionisation_energies": [7.6e-14, 7.8e-14]}}, "on_G₀W₀'s_levels": {"G₀W₀_levels_[binding_eV,kinetic_eV,electrons,make-up]": [[8.7, 15.3, 2, "93% Te 5p"], [11.3, 33.3, 2, "47% Te 5p"], [12.2, 42.7, 2, "39% C 2p, 28% Te 5p"], [15.1, 95.5, 2, "98% F 2p"], [15.2, 49.4, 4, "39% C 2p, 34% F 2p"], [15.7, 70.4, 4, "68% F 2p"], [16.8, 84.5, 4, "98% F 2p"], [17.8, 50.2, 2, "49% F 2p, 26% Te 5s"], [20.0, 77.4, 4, "75% F 2p"], [20.5, 40.2, 2, "27% F 2p, 26% Te 5s"], [23.2, 70.1, 2, "41% F 2p, 28% C 2s"], [23.8, 31.7, 2, "37% C 2s, 22% Te 5s"], [38.0, 105.7, 4, "82% F 2s"], [40.6, 89.9, 2, "69% F 2s, 20% C 2s"], [280.4, 435.5, 2, "99% C 1s", "DFT's"], [286.6, 436.0, 2, "100% C 1s", "DFT's"], [674.8, 1012.8, 6, "100% F 1s", "DFT's"]], "BEB_cross_section_Å²": {"10 eV": 0.381, "12 eV": 0.986, "15 eV": 2.12, "20 eV": 4.43, "30 eV": 8.28, "50 eV": 11.7, "70 eV": 12.6, "100 eV": 12.6, "200 eV": 10.5, "500 eV": 6.42, "1000 eV": 3.97}, "its_peak": {"eV": 82, "Å²": 12.7}, "BEB_rate_coefficient_for_Maxwellian_electrons_m³_per_s": {"kT = 2 eV": 5e-16, "kT = 3 eV": 3.2e-15, "kT = 5 eV": 1.8e-14, "kT = 10 eV": 8.6e-14}, "agreement": "Its first level, at 8.65 eV, is 1% below ωB97M-V's vertical ionisation energy without its spin–orbit shift. Its peak is 13% above that on Hartree–Fock's levels, and its rate at kT = 3 eV is 9% above theirs."}, "in_ωB97M-V": {"dipole_moment_D": 2.46, "mean_polarisability_Å³": 10.3}, "atoms_in_ωB97X-D3(BJ)_Å": "Te 0.000 0.000 0.000; C 1.897 0.436 0.850; H 2.350 -0.481 1.220; H 2.512 0.854 0.053; H 1.782 1.166 1.647; F -2.004 -1.215 1.702; C -0.732 -0.812 1.853; F -0.015 -1.872 2.266; F -0.705 0.084 2.856", "run_times": ["ωB97X-D3(BJ) relaxations of a neutral species, with its vibrations, and its single points in four functionals and with spin–orbit coupling, and its ions at that structure, its Hartree–Fock orbitals and its dipole in small fields, in PySCF (9 atoms): 486 s on 8 vCPUs (AMD EPYC).", "ωB97X-D3(BJ) single points of a neutral and its cation, with the neutral's Hartree–Fock orbitals and G0W0 levels, in PySCF (9 atoms): 45 s on 4 vCPUs (Intel Xeon)."]}